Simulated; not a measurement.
{"material": "amorphous Hf₅₀Nb₃₇Ta₁₃ oxide", "nominal_atomic_percent": {"Hf": 15.38, "Nb": 11.38, "O": 69.23, "Ta": 4.0}, "how_its_cells_were_made": "The learned potential PET-MAD-S 1.6 cooled 6 melts of about 104 atoms (starting temperature 4200 to 4500 K) at 92 to 290 K/ps, with its pressure corrected to DFT's, to 45% of their starting temperature, and then to 300 K in a few ps. VASP, in r²SCAN+rVV10 without spin, then relaxed each glass's atoms and volume at 0 K. Springs kept the hot anions from pairing. So fast a quench leaves more disorder than a real glass has, and the composition may really crystallise or unmix.", "cell": "Number 4 of 6. One cell's values scatter about the glass's.", "atoms_in_the_cell": {"Hf": 15, "Nb": 11, "O": 70, "Ta": 5}, "structure": {"method": "A learned potential's quench, last relaxed in r²SCAN+rVV10 by our DFT code.", "cubic_cell_side_angstrom": 11.19, "positions_angstrom": {"Hf": [[4.55, 2.89, 10.93], [8.28, 8.97, 4.63], [3.99, 11.14, 8.28], [3.98, 6.94, 3.15], [7.62, 4.12, 0.03], [10.14, 9.52, 7.22], [3.42, 1.43, 2.92], [9.48, 1.29, 3.83], [5.53, 6.63, 0.42], [6.8, 9.37, 8.99], [7.76, 6.25, 2.69], [9.79, 9.85, 10.24], [4.45, 9.83, 4.88], [5.0, 9.81, 0.56], [3.39, 5.81, 8.68]], "Nb": [[9.83, 9.28, 2.03], [2.1, 4.3, 4.99], [6.4, 0.52, 3.24], [1.78, 5.8, 0.67], [10.26, 3.98, 2.83], [1.15, 8.26, 3.7], [4.07, 2.97, 7.27], [6.56, 1.24, 6.47], [1.68, 8.78, 9.75], [7.97, 0.96, 0.4], [8.5, 4.23, 7.62]], "O": [[7.97, 1.45, 2.32], [0.96, 1.76, 10.1], [2.78, 0.03, 4.57], [9.01, 10.36, 5.91], [10.13, 0.1, 8.6], [10.05, 3.37, 8.62], [6.49, 10.99, 1.31], [0.41, 4.82, 1.55], [9.5, 10.89, 0.89], [11.18, 8.74, 8.96], [6.47, 9.82, 4.23], [2.21, 10.52, 8.94], [6.41, 8.03, 7.46], [10.54, 2.25, 2.32], [1.38, 7.52, 0.01], [4.6, 5.8, 7.04], [5.13, 10.31, 9.69], [8.92, 2.43, 11.0], [8.58, 4.36, 1.9], [9.51, 7.83, 6.28], [5.26, 1.61, 8.09], [7.61, 1.18, 4.78], [6.43, 2.21, 11.15], [3.55, 5.86, 1.3], [5.65, 4.57, 0.1], [10.31, 8.25, 3.94], [6.73, 10.87, 7.44], [8.25, 8.18, 2.55], [2.1, 5.07, 10.19], [1.7, 6.9, 2.66], [5.38, 3.08, 6.05], [5.4, 2.03, 3.08], [0.51, 10.33, 10.83], [7.89, 4.67, 9.32], [0.92, 7.06, 5.33], [0.53, 9.46, 2.35], [0.56, 1.84, 7.03], [8.96, 10.47, 3.33], [3.6, 1.16, 10.28], [5.27, 0.56, 5.21], [5.78, 6.12, 2.66], [8.74, 8.99, 8.67], [7.91, 2.52, 7.15], [4.61, 6.62, 9.86], [2.45, 2.6, 4.39], [3.0, 9.81, 0.04], [7.87, 10.84, 10.16], [4.65, 8.17, 1.61], [4.14, 3.8, 9.02], [2.41, 7.59, 8.55], [0.78, 10.09, 6.38], [9.96, 5.17, 6.67], [0.1, 0.84, 4.56], [9.5, 5.81, 3.72], [7.41, 7.06, 4.77], [2.96, 8.72, 3.93], [2.48, 4.22, 6.85], [4.52, 10.84, 2.74], [6.3, 8.47, 10.83], [3.37, 5.32, 4.22], [7.23, 5.26, 6.69], [3.57, 2.78, 1.38], [4.07, 9.86, 6.8], [2.01, 0.7, 1.66], [9.76, 8.37, 0.4], [2.99, 1.38, 7.0], [9.45, 3.2, 4.38], [7.51, 6.17, 0.63], [0.39, 4.68, 4.38], [4.89, 7.65, 4.93]], "Ta": [[10.33, 6.4, 5.32], [1.43, 0.53, 5.78], [6.04, 6.74, 6.24], [1.99, 0.34, 11.05], [10.96, 1.8, 8.67]]}}, "density": {"method": "The volume that VASP's r²SCAN+rVV10 gave after the learned potential's quench.", "known_error": "It was 4% from the measured density (root mean square) in 45 oxide glasses and dense films.", "g_per_cm3": 6.78}, "thermal_conductivity": {"method": "Calculated by the harmonic theory of Allen and Feldman, in r²SCAN+rVV10 without spin, by our plane-wave PAW DFT code. That relaxed the cell's atoms again at its volume, to 0.003 eV/Å, and found its force constants by perturbation theory, at 500 eV and Γ. They were interpolated to 4×4×4 wavevectors, with the long-ranged forces of the Born charges. A mode's diffusivity sums its couplings to the others by the heat flux, and we gave that sum's delta function a Gaussian's standard deviation of 1.1 meV, which is four spacings of the lower half of the modes. The modes have Bose–Einstein statistics, and the structure is frozen at every temperature. Anharmonicity, the long free paths of sound waves, any electrons' heat and a film's interfaces are left out.", "known_error": "It usually reads low, and it failed its check on films. For about 55 bulk oxide glasses at room temperature, it gave a median 0.8 of the measured value, and 0.65 to 1.1 for eight in ten. About a quarter of those were measured as diffusivities, which we multiplied by our own heat capacities. For 19 oxide and nitride films the median was 0.8 too, but that range was 0.5 to 1.6, and it predicted the changes between one laboratory's films no better than assuming none. In–Zn and In–Ga–Zn oxides read 0.45 to 0.75, and no oxide of Hf or Zr could be checked. Other temperatures are nearly unchecked, and the cold values can be much lower still, as Si₃N₄'s was at 100 K.", "at_300_k_w_per_m_k": 0.683, "along_x_y_and_z_at_300_k_w_per_m_k": [0.67, 0.689, 0.689], "by_temperature_w_per_m_k": {"100 K": 0.353, "150 K": 0.476, "200 K": 0.567, "250 K": 0.634, "300 K": 0.683, "400 K": 0.747, "500 K": 0.784, "600 K": 0.806}}, "dielectric_response": {"method": "Perturbation theory in r²SCAN+rVV10 by our DFT code, on a shifted 2×2×2 mesh, with the ions' part from the harmonic modes at Γ. One soft mode can dominate that part in a cell.", "known_error": "These weren't themselves checked against measurements. In 356 oxide cells both constants were a median 2% above those of a method in VASP, whose static constant erred by about 25% against measured oxides. That one was 1.6 to 1.8 times too high for five of nine films with much La or Zr, and only 0.4 to 0.6 of the four highest measured constants, those of Nb₂O₅, SrTa₂O₆, LaLuO₃ and a bismuth borate.", "electronic_dielectric_constant": 4.22, "static_dielectric_constant": 16.8, "mean_born_charges_e": {"Hf": 5.21, "Nb": 5.69, "O": -2.42, "Ta": 5.7}}, "notes_on_the_results": {"remarks": ["1 of the 6 melts showed Bragg peaks at first, and ended amorphous only when cooled again, faster."]}, "run_times": ["r²SCAN+rVV10 relaxation, perturbation theory with a field and Allen–Feldman sums in our DFT code (101 atoms): 858 s on 16 vCPUs (Intel Xeon)."]}